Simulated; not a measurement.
{"formula": "CaCu3Mn4O12", "space_group": "Im-3", "property": "lattice thermal conductivity", "of": {"temperature_K": 600}, "method": {"name": "the phonons' Boltzmann equation with three-phonon, four-phonon and isotope scattering but none by electrons or spins, and wave-like tunnelling between branches, on forces from r²SCAN+U", "program": "The DFT code, phono3py 4.13 and FourPhonon 1.3, with our own scripts for the force constants and the isotopes' scattering", "known_error": "In our test of r²SCAN near 300 K on 44 crystals that are bonded in three dimensions, it lay typically 13% above single crystals' measured values and 50% above polycrystals', and one in ten was off by a factor of 2. None of those was a metal or a magnet, or held hydrogen. Our tests used an earlier version of our scripts."}, "notes": ["The conductivity is a mean over directions, for the perfect lattice as it is at 0 K, whether or not that survives to this temperature.", "The force constants were fitted to the forces in 50 randomly displaced supercells, without the long-range forces of Born charges, which need a gap.", "The forces are those of the ferrimagnetic state that was calculated, at 0 K. Heat that the spins carry is left out, and so is their scattering of phonons. That scattering would lower the lattice's part, above all where the spins are disordered.", "The strongest bonds set the cubic forces' share, which says little of a loosely held atom.", "The carriers' medians are weighted by the heat that each mode carries, and that of the free path needn't be the product of the other two. These medians follow whichever modes still carry the heat, so more scattering can raise them.", "Branches are counted from the lowest at each wavevector.", "The phonons' mesh has 343 wavevectors, and a listed mode's share of the heat is that of all its equivalent wavevectors together. The modes nearest Γ also stand for the longer waves that the mesh misses, so their shares, and those of the lowest frequencies, depend on the mesh.", "Tunnelling between branches is in the conductivity, and is left out of the shares of the heat and of the medians.", "The heat capacity and the diffusivity too are the vibrations' alone.", "The supercells' electrons are smeared by 0.2 eV, which weakens any anomaly that comes from the Fermi surface.", "Wavevectors q are in the reciprocal axes of the conventional cell.", "The remaining notes are on the crystal's structure and ground state.", "r²SCAN binds monovalent Cu in oxides too weakly against divalent Cu and the metal, by about 0.1 eV for each Cu atom in our test against measurement. So it makes Cu₂O unstable against CuO and Cu, though the real one is stable.", "r²SCAN+U can choose the wrong magnetic order, or give one to a crystal that really has none."], "caution": "Some of these results are doubtful; see the notes after them.", "structure": {"cell": {"a": 7.2}, "sites": [["Ca", "2a", 0, 0, 0], ["Cu", "6b", 0, 0.5, 0.5], ["Mn", "8c", 0.25, 0.25, 0.25], ["O", "24g", 0, 0.1813, 0.302]], "relaxed_in": "r²SCAN+U (U = 1.7 eV on Mn)", "starting_structure": "a calculated one from the Materials Project"}, "values": {"conductivity_W_per_m_K": 7.9, "isotopically_pure_conductivity_W_per_m_K": 7.9, "conductivity_in_100_nm_grains_W_per_m_K": 5.7, "frequency_below_which_heat_is_carried_in_100_nm_grains_cm-1": {"50%": 111, "90%": 303}, "percent_of_heat_by_the_lowest_three_branches_in_100_nm_grains": 72, "lattice_thermal_diffusivity_mm2_per_s": 1.9, "isochoric_heat_capacity_MJ_per_m3_K": 4.1, "heat_carriers": {"median_free_path_nm": 31, "median_speed_km_per_s": 4.4, "median_lifetime_ps": 6.8, "percent_of_heat_capacity_that_carries_half_the_heat": 0.57}, "frequency_below_which_heat_is_carried_cm-1": {"50%": 83, "90%": 258}, "percent_of_heat_by_frequency_cm-1": {"0 to 50": 18, "50 to 100": 38, "100 to 150": 25, "150 to 200": 6, "200 to 250": 3, "250 to 300": 3, "300 to 350": 3, "over 350": 4}, "percent_of_heat_by_branch": {"1": 30, "2": 25, "3": 25, "4": 1, "5": 1, "6": 2, "7 to 60": 16}, "modes_that_carry_the_most_heat": [{"branch": 3, "at": "q = (1/7, 1/7, 0)", "equivalent_wavevectors": 12, "frequency_cm-1": 76, "speed_km_per_s": 7.9, "lifetime_ps": 13, "percent_of_heat": 16.3}, {"branch": 1, "at": "q = (1/7, 1/7, 0)", "equivalent_wavevectors": 12, "frequency_cm-1": 42, "speed_km_per_s": 4.5, "lifetime_ps": 28, "percent_of_heat": 11.2}, {"branch": 2, "at": "q = (1/7, 1/7, 0)", "equivalent_wavevectors": 12, "frequency_cm-1": 47, "speed_km_per_s": 4.8, "lifetime_ps": 15, "percent_of_heat": 7.0}, {"branch": 3, "at": "q = (2/7, 1/7, 1/7)", "equivalent_wavevectors": 24, "frequency_cm-1": 126, "speed_km_per_s": 6.5, "lifetime_ps": 4.9, "percent_of_heat": 6.1}, {"branch": 1, "at": "q = (2/7, 1/7, 1/7)", "equivalent_wavevectors": 24, "frequency_cm-1": 74, "speed_km_per_s": 4.4, "lifetime_ps": 8.1, "percent_of_heat": 4.8}, {"branch": 2, "at": "q = (2/7, 1/7, 1/7)", "equivalent_wavevectors": 24, "frequency_cm-1": 76, "speed_km_per_s": 4.4, "lifetime_ps": 7.1, "percent_of_heat": 4.1}, {"branch": 1, "at": "q = (2/7, 2/7, 0)", "equivalent_wavevectors": 12, "frequency_cm-1": 83, "speed_km_per_s": 4.3, "lifetime_ps": 9.2, "percent_of_heat": 2.4}, {"branch": 1, "at": "q = (2/7, 0, 0)", "equivalent_wavevectors": 6, "frequency_cm-1": 58, "speed_km_per_s": 4.3, "lifetime_ps": 15, "percent_of_heat": 2.4}], "heat_capacity_weighted_anharmonic_linewidth_percent_of_frequency": 2.5, "cubic_forces_at_classical_thermal_displacements_percent_of_harmonic": 21, "four_phonon_percent_of_heat_carrying_phonons_scattering": 9, "tunnelling_percent_of_conductivity": 12}, "ground_state": {"method": "r²SCAN+U", "program": "dft", "energy_above_hull_meV_per_atom": 1, "magnetic_order": "ferrimagnetic"}, "notes_on_the_results": {"notes": ["The isotopes' scattering is by Tamura's formula, with each atom's density of modes from our own sum over 16,666 wavevectors, in place of phono3py's widths. The Boltzmann equation's time includes two further solutions that were made as checks.", "In r²SCAN+U the crystal has no gap, or one of under 0.1 eV. Heat that electrons carry, which is most of a good metal's, is left out, and so is their scattering of phonons. In our test, InAs, InSb and black phosphorus, whose calculated gaps are under 0.1 eV, came within 13% of their measured conductivities. Cu, TiC and θ-TaN came within 15% of the lattice's part in published calculations that have that scattering, but W was 4 times as high. Al was about 2 to 3.5 times as high as published even without it. TiN, HfN, TaC and NbC, which were checked for their high values, were 4 to 9 times as high as published lattice parts.", "The conductivity may not be converged, since the mesh of phonons has only 343 wavevectors.", "The conductivity would be 10% higher without four-phonon scattering, and unchanged in the relaxation-time approximation.", "Our own correction for the longest sound waves, which phono3py's mesh samples poorly, gives 16% of the conductivity.", "The grains' walls are taken to scatter every phonon. The conductivity in grains includes 0.94 W/(m K) of tunnelling, which was calculated again with the walls' scattering added to the modes' widths.", "Tunnelling isn't calculated again for the mean values without four-phonon scattering and with one isotope of each element, but is held at 0.94 W/(m K).", "By the fitted force constants, the lowest optical mode at Γ is 147 cm⁻¹, with 86% of its kinetic energy on Cu; and the lowest mode of the waves that double the cell, at N, is 130 cm⁻¹, moving the atoms mostly across the wavevector, with 51% of its kinetic energy on Cu, 20% on Mn, 15% on O and 14% on Ca. A mode can be low because its atoms are heavy, so these shares needn't show which atom is held most loosely.", "A separate calculation of its harmonic spectrum, by frozen waves, found no imaginary mode at its own wavevectors.", "The remaining notes are on the crystal's structure and ground state.", "The crystal's relaxation began in space group C2/m with 20 atoms in the primitive cell, and ended within 0.03 Å of the higher symmetry of space group Im-3.", "The crystal has moments on Cu, which has no U, and in our tests on such compounds so narrow a gap in r²SCAN+U was typically a seventh of HSE06's."]}, "run_times": {"this_property": ["Drawing of randomly displaced supercells: 1 s on 4 vCPUs (AMD EPYC).", "r²SCAN+U single point, 54 runs (spin-polarised): from 42 s (60 atoms, 36 k-points) to 15 min (100 atoms, 72 k-points) on 16 vCPUs, summing to 3.0 h.", "phono3py and FourPhonon, phonon Boltzmann transport with three-phonon scattering and randomly sampled four-phonon processes, after a fit of force constants to given forces (20 atoms, 343 three-phonon q-points): 1.8 min on 16 vCPUs (AMD EPYC).", "Together these used 49 vCPU-hours."]}}